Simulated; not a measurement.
{"formula": "SrHfN2", "space_group": "R-3m", "property": "elastic stiffness", "method": {"name": "r²SCAN, from the stresses under strains of about 1% with the atoms relaxed, at 0 K", "program": "dft", "known_error": "In our tests of r²SCAN on semiconductors and insulators without moments, the bulk modulus was typically 6% from the measured one (167 crystals), and the shear modulus 4%, mostly too high (57)."}, "notes": ["The constants are the independent ones, in Voigt's notation, with x along a and y in the plane of a and b.", "The first three moduli are a polycrystal's, as Hill's means of Reuss's and Voigt's bounds, and they give the sound speeds and the Debye temperature. The hydrostatic bulk modulus is a single crystal's, in the limit of zero pressure. The minimum conductivity is Cahill's estimate of what vibrations alone would carry in the same solid fully disordered, at high temperature, and isn't the crystal's.", "An elastically stable crystal can still have unstable vibrations.", "The values leave out spin–orbit coupling.", "The remaining notes are on the crystal's structure and ground state.", "A real form can lie above another if it is made at high pressure or temperature. DFT can also misrank two forms, as r²SCAN puts rutile above anatase, and hcp Co above bcc."], "caution": "The crystal's structure or ground state is in some doubt; see the notes after the results.", "structure": {"cell": {"a": 3.341, "c": 17.712}, "sites": [["Sr", "3a", 0, 0, 0], ["Hf", "3b", 0, 0, 0.5], ["N", "6c", 0, 0, 0.2328]], "relaxed_in": "r²SCAN", "starting_structure": "a calculated one from the Materials Project"}, "values": {"bulk_modulus_GPa": 168, "shear_modulus_GPa": 123, "young_modulus_GPa": 297, "poisson_ratio": 0.2, "elastically_stable": true, "elastic_constants_GPa": {"C11": 340, "C12": 83.4, "C13": 73.4, "C33": 369, "C44": 111, "C14": 12.0}, "density_g_per_cm3": 8.56, "hydrostatic_bulk_modulus_GPa": 168, "bulk_modulus_bounds_GPa": [168, 168], "shear_modulus_bounds_GPa": [122, 125], "universal_anisotropy_index": 0.1, "bulk_over_shear_modulus": 1.36, "young_moduli_along_x_y_z_GPa": [309, 309, 344], "linear_compressibilities_along_x_y_z_per_TPa": [2.03, 2.03, 1.9], "longitudinal_sound_speed_km_per_s": 6.23, "transverse_sound_speed_km_per_s": 3.8, "mean_sound_speed_km_per_s": 4.19, "debye_temperature_K": 515, "minimum_lattice_thermal_conductivity_W_per_m_K": 1.3}, "ground_state": {"method": "r²SCAN", "program": "dft", "energy_above_hull_meV_per_atom": 17, "magnetic_order": "none"}, "notes_on_the_results": {"notes": ["The remaining notes are on the crystal's structure and ground state.", "The crystal lies 17 meV per atom above another structure of this formula, one from the Materials Project in space group P4/nmm.", "At its size, the gap in r²SCAN is typically 20 to 40% too narrow, by our tests, and can be under half the real one."]}, "run_times": {"this_property": ["r²SCAN relaxation in a fixed cell for the elastic constants, 4 runs (4 atoms, 864 k-points, 3 steps): 11 to 22 s each on 4 vCPUs, summing to 66 s."]}}